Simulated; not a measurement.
{"formula": "CrV3O9", "space_group": "C2/c", "property": "electronic permittivity and Born charges", "method": {"name": "HSE06 perturbation theory, with the ions held, on the structure from r²SCAN+U (U = 1 eV on Cr and 1 eV on V), in its magnetic order", "program": "dft", "known_error": "In our tests of HSE06 on 15 magnetic insulators, beside four in which it gave no value or didn't finish, the electronic permittivity was typically 6% from the measured one, and no crystal's mean error was much over 10%, except in two compounds of Eu, whose values were 20 and 51% too high."}, "notes": ["The indices and the reflectance, at normal incidence, hold well below the gap and above the vibrations, and the polarisability is by Clausius and Mossotti's relation. A single permittivity is a mean over directions, and the single index and the reflectance follow from the mean electronic permittivity. The principal indices are listed lowest first, and the birefringence is their spread.", "Tensors have x along a and y in the plane of a and b, and a Born tensor is that of the atom at its site's listed position, with a row for each direction of the field. An element's sites are numbered in the structure's order.", "The structure's stability wasn't tested in HSE06.", "The remaining notes are on the crystal's structure and ground state.", "In our tests on oxides, the gap in r²SCAN with a U missed measured ones by 0.5 eV on average, and was about as often too wide as too narrow.", "r²SCAN+U can choose the wrong magnetic order, or give one to a crystal that really has none."], "values": {"electronic_permittivity": 4.04, "refractive_index": 2.01, "principal_refractive_indices": [1.994, 2.008, 2.026], "birefringence": 0.032, "reflectance_below_the_gap": 0.113, "electronic_polarisability_Å3_per_formula_unit": 23.4, "electronic_permittivity_tensor": [[4.03, 0, 0.02], [0, 4.11, 0], [0.02, 0, 3.98]], "born_charges_e": [{"site": "Cr", "mean": 4.71, "tensor": [[4.82, 0.32, -1.11], [-0.83, 4.67, -0.09], [1.17, 0.55, 4.64]]}, {"site": "V1", "mean": 5.09, "tensor": [[5.27, 0, 0.75], [0, 5.71, 0], [-0.34, 0, 4.29]]}, {"site": "V2", "mean": 5.01, "tensor": [[4.86, -0.83, 0.35], [0.54, 5.01, 0.09], [-0.5, 0.46, 5.15]]}, {"site": "O1", "mean": -2.54, "tensor": [[-1.25, -0.71, -1.66], [-0.92, -1.69, -2.18], [-1.81, -2.05, -4.67]]}, {"site": "O2", "mean": -2.5, "tensor": [[-2.84, 2.67, 0.58], [2.6, -3.92, -0.64], [0.88, -1.03, -0.74]]}, {"site": "O3", "mean": -2.11, "tensor": [[-1.76, 1.0, -1.17], [1.12, -2.15, 1.84], [-1.12, 1.47, -2.42]]}, {"site": "O4", "mean": -2.02, "tensor": [[-0.77, 0.07, 0.25], [0.37, -2.27, -1.79], [0.33, -1.95, -3.04]]}, {"site": "O5", "mean": -2.0, "tensor": [[-3.91, -0.72, 1.0], [-0.89, -1.02, 0.24], [0.91, 0.13, -1.08]]}]}, "structure": {"cell": {"a": 13.934, "b": 6.939, "c": 9.947, "beta": 125.88}, "sites": [["Cr", "4c", 0.25, 0.25, 0], ["V", "4e", 0, 0.4809, 0.25], ["V", "8f", 0.1233, 0.1024, 0.1819], ["O", "4a", 0, 0, 0], ["O", "8f", 0.0745, 0.3309, 0.1967], ["O", "8f", 0.1003, 0.3832, 0.9093], ["O", "8f", 0.1645, 0.0346, 0.8443], ["O", "8f", 0.2339, 0.1266, 0.1638]], "relaxed_in": "r²SCAN+U (U = 1 eV on Cr and 1 eV on V)", "starting_structure": "a calculated one from the Alexandria database"}, "ground_state": {"method": "r²SCAN+U", "program": "dft", "energy_above_hull_meV_per_atom": 16, "magnetic_order": "antiferromagnetic"}, "run_times": {"this_property": ["HSE06 single point (26 atoms, 16 k-points, spin-polarised): 58 s on 16 vCPUs (AMD EPYC).", "HSE06 DFPT permittivity and Born charges with their ground state (26 atoms, 16 k-points, further k-points of its own for the field's response, spin-polarised): 7.3 min on 32 vCPUs (AMD EPYC).", "Together these used 4.2 vCPU-hours."]}}